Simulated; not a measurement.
{"formula": "CaNiAl2", "space_group": "Cmcm", "property": "optical response and colour of a metal", "method": {"name": "r²SCAN", "program": "dft", "known_error": "In our tests on 21 metals, its reflectance near 633 nm missed the measured one by 4 percentage points in the median, but by 19 to 28 in copper, TiN and AuAl₂, and in an earlier test by 38 in VN."}, "notes": ["The spectrum is that of independent particles, without local fields or spin–orbit coupling. The free electrons' damping isn't calculated, but taken as 0.1 eV. The transitions between bands are smeared by 0.1 eV, and their lifetimes, which would smooth peaks and dips, are left out.", "A reflectance is a flat surface's at normal incidence, and the colour is that of its mirror reflection in daylight. They and ε are means over polarisations. The film is free-standing and has that mean ε, and the sunlight is AM1.5G. The sphere is far smaller than the wavelength, and a value for a range is a mean over photon energy. The dip is the lowest clear local minimum from 390 to 750 nm, and its place is only rough.", "The lowest plasmon is taken as the first energy at which ε₁ rises through zero with an ε₂ under 2, or under 5 if that zero is sharp. The strongest peak of energy loss can lie far higher. Over 8 eV ε₁ often grazes zero, so the plasmon can be many eV wide, and another zero could have counted. Its energy hasn't been tested against measurement."], "values": {"unscreened_plasma_energy_of_free_electrons_eV": 4.66, "least_unscreened_plasma_energy_over_polarisations_eV": 3.76, "polarisation_of_plasmon_and_onset": "along c", "lowest_plasmon_eV": 13.7, "interband_onset_eV": null, "reflectance_percent": {"450 nm": 49, "550 nm": 44, "633 nm": 49, "650 nm": 50}, "permittivity_at_633_nm": {"ε1": -1.7, "ε2": 12}, "dip_in_reflectance": {"wavelength_nm": 550, "reflectance_percent": 44}, "interband_ε2": {"0.5 eV": 68, "0.75 eV": 38, "1 eV": 27, "1.25 eV": 17, "1.5 eV": 13, "2 eV": 12, "3 eV": 12, "5 eV": 5.3}, "plasmonic_quality_−ε1/ε2_at_633_nm": 0.14, "colour_CIELAB": {"L*": 73, "a*": 4, "b*": -3, "C*": 5}, "sunlight_absorbed_by_an_opaque_piece_percent": 41, "daylight_through_a_10_nm_film_percent": 35, "width_of_hyperbolic_range_eV": 0.0, "absorption_of_a_small_sphere_in_water_um2_per_um3": {"400 to 700 nm": 20, "700 to 1350 nm": 7.2}, "mean_interband_ε2_from_800_to_2500_nm": 30}, "structure": {"cell": {"a": 4.048, "b": 10.452, "c": 7.042}, "sites": [["Ca", "4c", 0, 0.0503, 0.25], ["Ni", "4c", 0, 0.7799, 0.25], ["Al", "8f", 0, 0.3269, 0.0593]], "relaxed_in": "r²SCAN", "starting_structure": "a calculated one from the Alexandria database"}, "ground_state": {"method": "r²SCAN", "program": "dft", "energy_above_hull_meV_per_atom": 0, "magnetic_order": "none"}, "notes_on_the_results": {"notes": ["The free electrons' plasma energy is 4.66 eV (4.9 along a, 3.8 along b and 5.2 along c). The plasmon is given for light polarised along c, where the crystal conducts best. That polarisation's ε₁ first rises through zero at 2.16 eV, but with an ε₂ of 8.8 that is too damped to count as a plasmon. The lowest zero that is sharp, or has little loss, is the plasmon at 13.70 eV.", "For light polarised along c, the ε₂ of the transitions between bands is already over 1 at 0.3 eV, the lowest energy that is looked at, so no onset is given. A clear window, in which it stays under 1 just above the plasmon, is looked for only where the plasmon lies under 5 eV.", "At 633 nm, depending on the polarisation, it reflects 47% along a, 53% along b and 48% along c, a contrast of 6 points.", "The absorption of a small sphere of it in water has no strong, clear peak between 0.5 and 5 eV, but rises to 89 μm² per μm³ by 5 eV. The sphere's plasmon needs ε₁ near −3.5 and a small ε₂.", "From 2.11 eV to 3.04 eV, ε₁ is negative for one polarisation and positive for another, and that is the widest of several such stretches. But to count as hyperbolic it has to be larger in size than ε₂ in both, and no such range is 0.05 eV wide. Within that stretch it comes nearest at 2.70 eV, where ε is −2.3 + 13i along a, −1.8 + 12i along b and 2.7 + 16i along c."]}, "run_times": {"this_property": ["r²SCAN single point with independent-particle optics (8 atoms, 432 k-points, 64 empty bands, k·p interpolation between the k-points): 15 min on 4 vCPUs (AMD EPYC)."]}}